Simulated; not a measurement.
{"formula": "Na8Si7O18", "space_group": "R-3m", "property": "relaxed structure and formation energy", "method": {"name": "r²SCAN", "program": "dft", "known_error": "On oxides and halides in our tests, it missed measured formation enthalpies by 0.07 eV per atom and volumes by 1% on average. Its competing phases and elements may have used any of our builds. Put on one zero, their energies agreed within 0.13 meV per atom in nine of ten, but about one magnetic run in fifty ended in another state."}, "notes": ["A learned potential took the relaxation's first steps, and DFT finished it. No distortion of lower symmetry was looked for, except any that an order of spins or orbitals brings, so the crystal may be unstable against one.", "The hull is built from a list of measured and predicted phases of these elements, in the same method. Most of those were relaxed by a learned potential and then loosely by DFT, which in a few left the potential's cell as it was.", "A label such as Na1 counts that element's sites, in the structure's order.", "The measured crystal that matches it was made under high pressure, and may be only metastable at normal pressure.", "The formation energy is relative to bcc Na, diamond Si and O₂ molecules.", "Our list of phases has no other structure of this formula, so none was compared.", "The gap in r²SCAN is typically 20 to 30% too narrow, by our tests."], "values": {"formation_energy_eV_per_atom": -2.666, "energy_above_hull_meV_per_atom": 30, "cohesive_energy_eV_per_atom": 5.47, "band_gap_eV": 5.4, "gap_is_direct": false, "least_direct_gap_eV": 5.55, "density_g_per_cm3": 3.02, "volume_Å3_per_atom": 11.13, "magnetic_order": "none", "dimensions_of_bonding": 3, "is_polar": false, "nearest_neighbours_Å": {"Si–O": 1.57, "Na–O": 2.21}, "neighbours": {"Na1": "6 O (3 at 2.21 and 3 at 2.41 Å)", "Na2": "8 O (2 at 2.24, 2 at 2.32 and 4 at 2.69 Å) [NaO₈ hexagonal bipyramid]", "Na3": "8 O (4 at 2.52 and 4 at 2.60 Å) [distorted NaO₈ cube]", "Si1": "6 O at 1.81 Å [SiO₆ octahedron, angles 86 to 94°]", "Si2": "4 O (1 at 1.57, 1 at 1.62 and 2 at 1.66 Å) [SiO₄ tetrahedron, angles 104 to 116°]", "O1": "2 Si at 1.66 Å (158° apart) and 3 Na (1 at 2.32 and 2 at 2.60 Å)", "O2": "2 Si at 1.62 and 1.81 Å (146° apart) and 3 Na (1 at 2.41 and 2 at 2.69 Å)", "O3": "1 Si at 1.57 Å and 4 Na (1 at 2.21, 1 at 2.24 and 2 at 2.52 Å)"}, "shortest_distances_of_other_pairs_Å": {"Na–Na": 2.99, "Na–Si": 3.03, "Si–Si": 3.27}, "lowest_mixture_of_other_formulas": [{"formula": "Na2Si2O5", "space_group": "P2_1/c", "share_of_atoms": 0.818, "formation_energy_eV_per_atom": -2.728, "structure_is_from": "the Materials Project"}, {"formula": "Na2SiO3", "space_group": "Cmc2_1", "share_of_atoms": 0.182, "formation_energy_eV_per_atom": -2.555, "structure_is_from": "the Materials Project"}], "energy_above_that_mixture_meV_per_atom": 30}, "structure": {"cell": {"a": 9.896, "c": 12.995}, "sites": [["Na", "6c", 0, 0, 0.2349], ["Na", "9d", 0.5, 0, 0.5], ["Na", "9e", 0.5, 0, 0], ["Si", "3a", 0, 0, 0], ["Si", "18h", 0.1557, 0.8443, 0.5724], ["O", "18g", 0.2655, 0, 0.5], ["O", "18h", 0.0834, 0.9166, 0.0854], ["O", "18h", 0.1105, 0.8895, 0.6775]], "relaxed_in": "r²SCAN", "before_relaxation": {"source": "a measured one from the Crystallography Open Database", "space_group": "R-3m", "cell": {"a": 9.908, "c": 13.017}, "sites": [["Na", "6c", 0, 0, 0.2363], ["Na", "9d", 0.5, 0, 0.5], ["Na", "9e", 0.5, 0, 0], ["Si", "3a", 0, 0, 0], ["Si", "18h", 0.156, 0.844, 0.5723], ["O", "18g", 0.2654, 0, 0.5], ["O", "18h", 0.0837, 0.9163, 0.0854], ["O", "18h", 0.1107, 0.8893, 0.6764]]}}, "measured": ["Measured at an unlisted temperature: a = 9.908 Å and c = 13.017 Å (Fleet, American Mineralogist 83, 618, 1998; COD 9001948). That crystal was made under high pressure. The relaxed volume is 0.4% smaller. In the measured cell, the relaxed fractional coordinates put every atom within 0.02 Å of its measured place."], "notes_on_the_results": {"notes": ["Through its 6 O, Na1 shares faces with 3 Na and 1 Si, edges with 3 Na, and corners with 6 Si. Through its 8 O, Na2 shares faces with 2 Na, edges with 4 Na and 6 Si, and corners with 4 Na and 2 Si. Through its 8 O, Na3 shares edges with 6 Na and 6 Si, and corners with 8 Na. Through its 6 O, Si1 shares faces with 2 Na, edges with 6 Na, and corners with 6 Si (Si–O–Si 146°). Through its 4 O, Si2 shares edges with 5 Na, and corners with 3 Na and 3 Si (Si–O–Si 146 to 158°).", "The relaxed crystal is itself among the listed phases, one from the Materials Project, and the Materials Project or the COD lists a sample in its space group.", "No moments survive from a start with parallel spins.", "The band gap is indirect, from the zone-boundary point k = (0, 0.5, 1) to Γ. The least direct gap lies at Γ. Here k is in the reciprocal axes of the conventional cell."]}, "run_times": {"relaxation_and_ground_state": ["The learned potential PET-MAD, first guess at the structure, which DFT may not use (33 atoms): 18 s on 4 vCPUs (AMD EPYC).", "r²SCAN single point (33 atoms, 32 k-points, spin-polarised): 18 s on 4 vCPUs (AMD EPYC).", "r²SCAN single point (33 atoms, 108 k-points): 8 s on 16 vCPUs (AMD EPYC).", "r²SCAN relaxation (33 atoms, 32 k-points, 4 steps): 7 s on 16 vCPUs (AMD EPYC).", "r²SCAN single point with band energies, 2 runs (33 atoms, 32 k-points): 10 s (bands at 29 k-points) and 12 s (bands at 42 k-points) on 16 vCPUs (AMD EPYC).", "Together these used 12 vCPU-minutes."]}}